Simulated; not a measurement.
{"formula": "Ga3AlSb4", "space_group": "P-43m", "property": "point defect", "of": {"defect": "Mg on Al's site"}, "method": {"name": "r²SCAN+rVV10 supercell at one k-point, searched from several starting structures in PBEsol, corrected for its size, and set against HSE06's band edges", "program": "VASP 6.6.1, with our DFT code for the band edges and the permittivity, and pydefect 0.10.1 for the correction", "known_error": "Twenty-four acceptors' levels were 0.26 eV from measured ones on average, and mostly too deep; formation energies were 0.5 eV off for Schottky and Frenkel pairs, nearly all in halides, and a like calculation of neutral oxygen vacancies was 0.8 eV off."}, "notes": ["Charges from +1 to −1 were calculated, in a supercell of 48 atoms whose images lie 10.6 Å apart. There, at one mean-value k-point, away from Γ, VASP relaxed six defect structures with PBEsol, and then, with r²SCAN+rVV10, the best at each charge that the defect held. A relaxation stops, often at its first step in the second functional, once it is predicted to gain under 4 meV more in the first or 8 meV in the second, and that gain is counted. One that runs out of steps may have up to 50 meV left. The size correction (after Kumagai and Oba) uses a static permittivity of 14.8.", "Only the nearest neighbours are listed, so longer bonds may be left out.", "The remaining notes are on the crystal's structure and ground state.", "Without spin–orbit coupling, a narrow gap in r²SCAN+rVV10 of a compound of Sb, Te, Hg or Tl can be too wide as well as too narrow.", "With spin–orbit coupling a gap in r²SCAN+rVV10 is usually too narrow, so it needn't be nearer the real one than the gap without."], "structure": {"cell": {"a": 6.119}, "sites": [["Ga", "3c", 0, 0.5, 0.5], ["Al", "1a", 0, 0, 0], ["Sb", "4e", 0.2507, 0.2507, 0.2507]], "relaxed_in": "r²SCAN+rVV10", "starting_structure": "an ordered model of a disordered alloy, made by putting other elements into a structure from the Materials Project or the Crystallography Open Database and relaxing it with the learned potential PET-OMat"}, "values": {"host_band_gap_eV": 1.06, "stable_charges": [0, -1], "transition_levels": [{"charges": "0/-1", "above_valence_band_eV": 0.02, "below_conduction_band_eV": 1.04, "kind": "shallow acceptor"}], "formation_energy_with_fermi_level_at_valence_band_top_eV": {"0": 0.83, "-1": 0.85}, "formation_energy_with_fermi_level_in_mid_gap_eV": 0.32, "growth_for_these_energies": {"favours_the_defect": "most", "chemical_potentials_from_elements_at_0_K_eV": {"Mg": -0.82, "Al": -0.47}, "in_equilibrium_with": ["elemental Sb", "solid GaSb from the Materials Project", "solid Mg₃Sb₂ from the Materials Project"]}}, "ground_state": {"method": "r²SCAN+rVV10", "program": "our DFT code", "energy_above_hull_meV_per_atom": 2, "magnetic_order": "none"}, "notes_on_the_results": {"notes": ["Aligned by the mean electrostatic potential, HSE06's valence-band top lies 0.15 eV below r²SCAN+rVV10's, and its conduction-band bottom 0.20 eV above r²SCAN+rVV10's, whose gap is 0.71 eV with the supercell's settings. These values leave out spin–orbit coupling, which narrows the ground state's gap by 0.22 eV. Unless it is said below, a deep level stays put while those edges move, so its depth changes by that edge's shift.", "The level (0/−1) is shallow: no deeper state of its hole was found by a search that began in PBEsol, and a hydrogen-like model with a calculated band mass of 0.37 free-electron masses binds it by roughly 0.023 eV.", "At a charge of −1, it has 4 Sb at 2.73 Å, where Al had 4 Sb at 2.66 Å.", "These energies put the crystal 2 meV per atom above its competing phases of other formulas, which is within the functional's error, so it is taken as level with them, which narrows the chemical potentials' range or fixes them.", "With the Fermi level less than 0.21 eV below the conduction-band bottom its energy is below zero, so it would form until it had pushed the Fermi level back."]}, "run_times": {"this_property": ["Our DFT code, r²SCAN single point, 2 runs (8 atoms): 6 s (54 k-points) and 10 s (256 k-points) on 4 vCPUs (AMD EPYC).", "Our DFT code, r²SCAN single point with band energies, 3 runs (8 atoms, 5×5×5 k-mesh): from 6 s (bands at 4 k-points) to 12 s (bands at 36 k-points) on 4 vCPUs (AMD EPYC), summing to 27 s.", "Our DFT code, HSE06 single point with band energies (8 atoms, 5×5×5 k-mesh, bands at 2 k-points): 44 s on 16 vCPUs (AMD EPYC).", "Our DFT code, r²SCAN DFPT Γ-point phonons, permittivity and Born charges with their ground state (8 atoms, 256 k-points, 256-point k-mesh for the density and further k-points of its own for the field's response): 49 s on 16 vCPUs (AMD EPYC).", "pydefect, finite-size charge corrections, 5 runs: 2 to 3 s each on 4 vCPUs, summing to 13 s.", "Its runs, timed or not, include those on the perfect crystal, and any on an element, but not those behind its hull of competing phases."]}}